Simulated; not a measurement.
{"formula": "NaIrPbH6", "space_group": "F-43m", "property": "effective masses", "method": {"name": "r²SCAN without spin–orbit coupling or phonons, as the bare bands' conductivity masses, averaged over each edge's carriers at 300 K", "program": "The DFT code and BoltzTraP2 26.3.1", "known_error": "We have no test on the edges of a gap that may lie between d levels, whose masses depend strongly on the functional."}, "notes": ["The distance to the next band is the least at one k-point, among the states within 0.1 eV of the edge.", "Spin–orbit coupling on its heavy atoms can change the masses markedly.", "The remaining notes are on the crystal's structure and ground state.", "The gap in r²SCAN is typically 20 to 30% too narrow, by our tests."], "structure": {"cell": {"a": 7.43}, "sites": [["Na", "4a", 0, 0, 0], ["Ir", "4c", 0.25, 0.25, 0.25], ["Pb", "4b", 0.5, 0.5, 0.5], ["H", "24g", 0.0249, 0.25, 0.25]], "relaxed_in": "r²SCAN", "starting_structure": "a calculated one, made by putting other elements into a structure from the Materials Project or the Crystallography Open Database and relaxing it with the learned potential PET-OMat"}, "values": {"electron_mass_mₑ": 0.5, "electron_density_of_states_mass_mₑ": 1.1, "effective_density_of_conduction_states_at_300_K_per_cm3": 2.7e+19, "conduction_bottom_at": "X", "distance_to_the_next_conduction_band_eV": 2.95, "hole_mass_mₑ": 1.8, "hole_density_of_states_mass_mₑ": 7.6, "effective_density_of_valence_states_at_300_K_per_cm3": 5.2e+20, "valence_top_at": "X", "distance_to_the_next_valence_band_eV": 1.2}, "ground_state": {"method": "r²SCAN", "program": "dft", "energy_above_hull_meV_per_atom": 0, "magnetic_order": "none"}, "run_times": {"this_property": ["r²SCAN single point with band energies, 4 runs (9 atoms, 5×5×5 k-mesh): from 5 s (bands at 19 k-points) to 10 s (bands at 90 k-points) on 4 vCPUs (Intel Xeon), summing to 31 s.", "r²SCAN single point with band energies, 2 runs (9 atoms, 5×5×5 k-mesh, bands at 320 k-points): 5 to 10 s each on 16 vCPUs (Intel Xeon).", "BoltzTraP2, band interpolation and Boltzmann transport (9 atoms, 2 bands, 275 irreducible k-points): 13 s on 4 vCPUs (AMD EPYC).", "Together these used 6.9 vCPU-minutes."]}}